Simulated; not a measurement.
{"formula": "SrGeF6", "space_group": "Fm-3m", "property": "Seebeck coefficient against doping and temperature", "of": {"carriers": "holes"}, "method": {"name": "Boltzmann equation at a constant relaxation time, on r²SCAN's bands with spin–orbit coupling", "program": "The DFT code and BoltzTraP2 26.3.1", "known_error": "In our only tests with gaps over 1 eV in r²SCAN, on three oxides and TiCoSb, whose gaps reach 2.2 eV, it fell short of all 14 measured coefficients, typically by a third."}, "notes": ["BoltzTraP2 interpolated the bands from 32 k-points that symmetry leaves distinct, and misses further points near the edges by about 1 meV.", "Each mass is that of one parabolic band with as many holes and the same conductivity or Seebeck coefficient.", "While one sign of carrier conducts, the coefficient depends on how the relaxation time changes with energy, and not on its length. The second set of values has scattering in proportion to the density of states, which in doped crystals missed measurements by more, nearly always falling short, and sometimes had the wrong sign.", "Doping only moves the Fermi level in the static crystal's bands, which is crude at 10²¹ per cm³. Phonon drag and polarons are left out, and whether the crystal can be so doped or so heated isn't calculated.", "The remaining notes are on the crystal's structure and ground state.", "The gap of a halide in r²SCAN is typically 25 to 35% too narrow, by our tests."], "caution": "Some of these results are doubtful; see the notes after them.", "structure": {"cell": {"a": 8.411}, "sites": [["Sr", "4a", 0, 0, 0], ["Ge", "4b", 0.5, 0.5, 0.5], ["F", "24e", 0.2861, 0, 0]], "relaxed_in": "r²SCAN", "starting_structure": "a calculated one from the Open Quantum Materials Database"}, "values": {"net_doping_per_cm3": [1e+18, 1e+19, 1e+20, 1e+21], "seebeck_coefficient_microvolt_per_K": {"300 K": [856, 658, 459, 260], "600 K": [902, 703, 505, 306], "900 K": [918, 720, 521, 322]}, "seebeck_coefficient_with_scattering_by_density_of_states_microvolt_per_K": {"300 K": [834, 635, 437, 241], "600 K": [904, 706, 507, 310], "900 K": [930, 731, 533, 334]}, "conductivity_over_relaxation_time_1e18_per_ohm_m_s": {"300 K": [0.0029, 0.029, 0.29, 2.9], "600 K": [0.0021, 0.021, 0.21, 2.1], "900 K": [0.0017, 0.017, 0.16, 1.6]}, "fermi_level_below_the_valence_band_top_eV": {"300 K": [-0.2, -0.14, -0.08, -0.02], "600 K": [-0.46, -0.34, -0.22, -0.09], "900 K": [-0.72, -0.54, -0.36, -0.18]}, "conductivity_mass_in_electron_masses": {"300 K": [9.6, 9.6, 9.6, 9.8], "600 K": [13, 13, 13, 14], "900 K": [17, 17, 17, 17]}, "seebeck_mass_in_electron_masses": {"300 K": [17, 17, 17, 16], "600 K": [12, 12, 12, 12], "900 K": [8.9, 8.9, 8.9, 8.7]}, "highest_power_factor_over_relaxation_time_1e10_W_per_m_K2_s": {"300 K": 19, "600 K": 19, "900 K": 17}, "doping_at_that_power_factor_per_cm3": {"300 K": 1e+21, "600 K": 1e+21, "900 K": 1e+21}, "seebeck_coefficient_at_that_power_factor_microvolt_per_K": {"300 K": 260, "600 K": 306, "900 K": 322}, "gap_of_these_bands_eV": 7.28}, "ground_state": {"method": "r²SCAN", "program": "dft", "energy_above_hull_meV_per_atom": 33, "magnetic_order": "none"}, "notes_on_the_results": {"notes": ["The holes are so heavy that they may hop rather than move in bands, which the calculation assumes.", "The bands have a gap of 7.28 eV, against a gap of 7.29 eV without spin–orbit coupling.", "Within 0.3 eV of their top, the valence bands have maxima at Γ (one valley, shared by 2 bands) and at Γ (one valley, 0.03 eV lower).", "The highest power factor is sought among the dopings of 10¹⁷ to 10²¹ per cm³ that give the coefficient the carriers' own sign, and leave the Fermi level within 0.5 eV of the gap. At 300, 600 and 900 K it is still rising at one of those limits.", "The remaining notes are on the crystal's structure and ground state.", "The crystal lies 33 meV per atom above another structure of this formula, one built by analogy with a form of BaGeF₆, in space group R-3m."]}, "run_times": {"this_property": ["r²SCAN+SOC single point with band energies, 2 runs (8 atoms, 4×4×4 k-mesh): 14 s (bands at 2 k-points) and 22 s (bands at 20 k-points) on 4 vCPUs (Intel Xeon).", "r²SCAN+SOC single point with band energies (8 atoms, 4×4×4 k-mesh, bands at 38 k-points): 6 s on 16 vCPUs (Intel Xeon).", "BoltzTraP2, band interpolation and Boltzmann transport (8 atoms, 11 bands, 32 irreducible k-points): 8 s on 4 vCPUs (AMD EPYC).", "BoltzTraP2, band interpolation and search for valleys (8 atoms, 11 bands, 32 irreducible k-points): 3 s on 4 vCPUs (AMD EPYC).", "Together these used 4.7 vCPU-minutes."]}}